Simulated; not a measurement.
{"formula": "Ca2Co12P7", "space_group": "P-6", "property": "optical response and colour of a metal", "method": {"name": "r²SCAN", "program": "dft", "known_error": "In our tests on 21 metals, its reflectance near 633 nm missed the measured one by 4 percentage points in the median, but by 19 to 28 in copper, TiN and AuAl₂, and in an earlier test by 38 in VN."}, "notes": ["The spectrum is that of independent particles, without local fields or spin–orbit coupling. The free electrons' damping isn't calculated, but taken as 0.1 eV. The transitions between bands are smeared by 0.1 eV, and their lifetimes, which would smooth peaks and dips, are left out.", "A reflectance is a flat surface's at normal incidence, and the colour is that of its mirror reflection in daylight. They and ε are means over polarisations. The film is free-standing and has that mean ε, and the sunlight is AM1.5G. The sphere is far smaller than the wavelength, and a value for a range is a mean over photon energy.", "These are the figures of the magnetic order that is given, and can change much with that order. The plasma energy and colour can be far off if the moments are false.", "The lowest plasmon is taken as the first energy at which ε₁ rises through zero with an ε₂ under 2, or under 5 if that zero is sharp. The strongest peak of energy loss can lie far higher. Over 8 eV ε₁ often grazes zero, so the plasmon can be many eV wide, and another zero could have counted. Its energy hasn't been tested against measurement.", "The remaining notes are on the crystal's structure and ground state.", "r²SCAN can give a metal moments that are too large, or that the real one lacks, and can choose the wrong order."], "values": {"unscreened_plasma_energy_of_free_electrons_eV": 1.4, "least_unscreened_plasma_energy_over_polarisations_eV": 0.92, "polarisation_of_plasmon_and_onset": "along c", "lowest_plasmon_eV": 20.51, "interband_onset_eV": null, "reflectance_percent": {"450 nm": 50, "550 nm": 52, "633 nm": 54, "650 nm": 54}, "permittivity_at_633_nm": {"ε1": 2.2, "ε2": 23}, "interband_ε2": {"0.5 eV": 39, "0.75 eV": 41, "1 eV": 35, "1.25 eV": 36, "1.5 eV": 28, "2 eV": 22, "3 eV": 13, "5 eV": 7.4}, "colour_CIELAB": {"L*": 77, "a*": 2, "b*": 2, "C*": 3}, "sunlight_absorbed_by_an_opaque_piece_percent": 45, "daylight_through_a_10_nm_film_percent": 23, "width_of_hyperbolic_range_eV": 0.0, "absorption_of_a_small_sphere_in_water_um2_per_um3": {"400 to 700 nm": 15, "700 to 1350 nm": 4.3}, "mean_interband_ε2_from_800_to_2500_nm": 36}, "structure": {"cell": {"a": 8.929, "c": 3.592}, "sites": [["Ca", "1a", 0, 0, 0], ["Ca", "1d", "1/3", "2/3", 0.5], ["Co", "3j", 0.093, 0.391, 0], ["Co", "3j", 0.3938, 0.2166, 0], ["Co", "3k", 0.0505, 0.7647, 0.5], ["Co", "3k", 0.5476, 0.1246, 0.5], ["P", "1e", "2/3", "1/3", 0], ["P", "3j", 0.0794, 0.6347, 0], ["P", "3k", 0.264, 0.0428, 0.5]], "relaxed_in": "r²SCAN", "starting_structure": "a measured one from the Crystallography Open Database"}, "ground_state": {"method": "r²SCAN", "program": "dft", "energy_above_hull_meV_per_atom": 0, "magnetic_order": "ferromagnetic"}, "notes_on_the_results": {"notes": ["The free electrons' plasma energy is 1.40 eV (0.9 across c and 2.1 along c). The plasmon is given for light polarised along c, where the crystal conducts best. That polarisation's ε₁ first rises through zero at 0.19 eV, but with an ε₂ of 115 that is too damped to count as a plasmon. The lowest zero that is sharp, or has little loss, is the plasmon at 20.51 eV.", "For light polarised along c, the ε₂ of the transitions between bands is already over 1 at 0.3 eV, the lowest energy that is looked at, so no onset is given. A clear window, in which it stays under 1 just above the plasmon, is looked for only where the plasmon lies under 5 eV.", "At 633 nm, depending on the polarisation, it reflects 55% across c and 53% along c, a contrast of 3 points by the unrounded values.", "The absorption of a small sphere of it in water has no strong, clear peak between 0.5 and 5 eV, but rises to 48 μm² per μm³ by 5 eV. The sphere's plasmon needs ε₁ near −3.5 and a small ε₂.", "From 2.54 eV to 2.97 eV, ε₁ is negative for one polarisation and positive for another, and that is the widest of several such stretches. But to count as hyperbolic it has to be larger in size than ε₂ in both, and no such range is 0.05 eV wide. Within that stretch it comes nearest at 2.71 eV, where ε is −1.2 + 16i across c and 1.2 + 16i along c."]}, "run_times": {"this_property": ["r²SCAN single point with independent-particle optics (21 atoms, 504 k-points, 150 empty bands, spin-polarised): 2.9 h on 16 vCPUs (AMD EPYC)."]}}